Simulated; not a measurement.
{"formula": "RbTmO2", "space_group": "R-3m", "property": "point defect", "of": {"defect": "Tm vacancy"}, "method": {"name": "HSE06 supercell at one k-point, with the atoms held where r²SCAN left them after a search in PBEsol, and corrected for its size", "program": "VASP 6.6.1, with our DFT code for the band gap and the permittivities, and pydefect 0.10.1 for the correction", "known_error": "This sort of defect wasn't checked systematically, but donors' levels deeper than 0.1 eV were 0.3 eV from measured ones on average, and anion vacancies' 0.5 eV; it binds localised holes less deeply than our study in r²SCAN, by up to 2 eV in the widest gaps."}, "notes": ["Charges from +3 to −3 were calculated, in a supercell of 48 atoms whose images lie 9.6 Å apart. There, at one mean-value k-point, away from Γ, VASP relaxed 44 defect structures with PBEsol, and then, with r²SCAN, the best at each charge that the defect held. A relaxation stops, often at its first step in the second functional, once it is predicted to gain under 4 meV more in the first or 8 meV in the second, and that gain is counted. One that runs out of steps may have up to 50 meV left. The size correction (after Kumagai and Oba) uses a static permittivity of 9.8 to 15.9 by axis.", "The remaining notes are on the crystal's structure and ground state.", "Tm is calculated as trivalent, with its 4f electrons held in the core, so their moment and levels are left out. Its PAW file is pslibrary's, regenerated with an added f projector that was set by agreement with VASP.", "Tm's empty 4f level may really lie below the conduction band, and narrow the gap.", "The gap in r²SCAN is usually too narrow, unless a real 4f level lies inside it."], "caution": "Some of these results are doubtful; see the notes after them.", "structure": {"cell": {"a": 3.413, "c": 19.455}, "sites": [["Rb", "3a", 0, 0, 0], ["Tm", "3b", 0, 0, 0.5], ["O", "6c", 0, 0, 0.2244]], "relaxed_in": "r²SCAN", "starting_structure": "a measured one from the Crystallography Open Database"}, "values": {"stable_charges": null, "transition_levels": null}, "ground_state": {"method": "r²SCAN", "program": "our DFT code", "energy_above_hull_meV_per_atom": 0, "magnetic_order_without_4f_moments": "none"}, "notes_on_the_results": {"notes": ["VASP then ran HSE06 on seven of the defect's structures and on the perfect cell, with the atoms held. Those are the states that were stable in r²SCAN or might become so, and the hybrid hasn't tested any other charge. The valence-band top is the perfect cell's highest level, moved by r²SCAN's step from its k-point to the true top, and the gap of 5.2 eV is HSE06's by our DFT code. The 4f electrons of Tm are held in the core, so any band edge, level or trapping that they would bring is left out.", "Its levels in HSE06 aren't settled, since not every run finished soundly.", "Counting from the valence-band top, the study from r²SCAN's energies, in the same gap, has (+3/+1) unsettled at 0.19 eV; (+1/−2) unsettled at 0.93 eV; (−2/−3) at 2.09 eV. That study's energy at a charge of −2 isn't plain r²SCAN's, whose self-interaction tends to spread a carrier. The trapped hole's energy is taken from its orbital, as calculated in the same structure without that carrier.", "These further numbers aren't settled. By HSE06's own states, at +3, +1, 0, −1, −2 and −3, (+3/+1) lies 0.19 eV above the valence-band top, (+1/−2) lies 1.22 eV above the valence-band top and (−2/−3) lies 1.62 eV above the valence-band top.", "Another form of this crystal is 2 meV per atom lower, so this one may be unstable to a distortion that this supercell can't hold."]}, "run_times": {"this_property": ["Our DFT code, r²SCAN single point (4 atoms, 196 k-points): 5 s on 4 vCPUs (Intel Xeon).", "Our DFT code, HSE06 single point with band energies (4 atoms, 100 k-points, bands at 1 k-point): 30 s on 16 vCPUs (Intel Xeon).", "Our DFT code, r²SCAN single point with band energies (4 atoms, 432 k-points, bands at 4 k-points): 6 s on 4 vCPUs (Intel Xeon).", "Our DFT code, r²SCAN DFPT Γ-point phonons, permittivity and Born charges with their ground state (4 atoms, 196 k-points, 256-point k-mesh for the field's response in a reduced basis, 672-point k-mesh for the sum of the electric susceptibility): 2.7 min on 4 vCPUs (Intel Xeon).", "pydefect, finite-size charge corrections, 63 runs: 1 to 4 s each on 4 vCPUs, summing to 2.2 min.", "Its runs, timed or not, include those on the perfect crystal, and the semilocal search for the defect's structures."]}}